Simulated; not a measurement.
{"formula": "CuNO3", "space_group": "R-3c", "property": "electric field gradients and quadrupole couplings", "method": {"name": "r²SCAN", "program": "dft", "known_error": "In our tests on 74 crystals, 83 quadrupole couplings of various elements lay typically 10% from the measured ones, and within 25% four times in five, though small ones can be far off."}, "notes": ["The gradients are for atoms at rest. Vzz is the tensor's principal value of largest size. A coupling is the size of eQVzz/h, for the isotope's tabulated quadrupole moment Q (Stone, IAEA, INDC(NDS)-0833, 2021).", "The remaining notes are on the crystal's structure and ground state.", "r²SCAN binds monovalent Cu in oxides too weakly against divalent Cu and the metal, by about 0.1 eV for each Cu atom in our test against measurement. So it makes Cu₂O unstable against CuO and Cu, though the real one is stable.", "r²SCAN puts Cu's and Ag's filled d levels too high, so such a compound's gap is typically 0.8 to 1.5 eV too narrow, and can close."], "values": {"sites": {"Cu": {"Vzz_1e21_V_per_m2": -1.32, "asymmetry": 0.0, "Vzz_axis": "along c", "isotope": "63Cu", "quadrupole_coupling_size_MHz": 7.02, "highest_NQR_line_MHz": 3.51}, "N": {"Vzz_1e21_V_per_m2": -5.32, "asymmetry": 0.0, "isotope": "14N", "quadrupole_coupling_size_MHz": 2.63, "highest_NQR_line_MHz": 1.97}, "O": {"Vzz_1e21_V_per_m2": 21.8, "asymmetry": 0.75, "isotope": "17O", "quadrupole_coupling_size_MHz": 13.5, "highest_NQR_line_MHz": 3.72}}}, "structure": {"cell": {"a": 4.684, "c": 15.66}, "sites": [["Cu", "6b", 0, 0, 0], ["N", "6a", 0, 0, 0.25], ["O", "18e", 0.2713, 0, 0.25]], "relaxed_in": "r²SCAN", "starting_structure": "a calculated one from the Open Quantum Materials Database"}, "ground_state": {"method": "r²SCAN", "program": "dft", "energy_above_hull_meV_per_atom": 164, "magnetic_order": "none"}, "notes_on_the_results": {"notes": ["By Löwdin's projections, Cu's d orbitals hold 9.71 electrons, and dxy + dx²−y² − (dxz + dyz)/2 − dz² is 0.00, with z along the axis of Vzz. These counts move charge from anions to cations, so they compare only between sites with like neighbours, and to about 0.03 electron. A positive imbalance makes Vzz more positive, but uneven p orbitals, which aren't counted, often outweigh it."]}, "run_times": {"this_property": ["r²SCAN single point with electric field gradients (10 atoms, 432 k-points): 7 s on 4 vCPUs (AMD EPYC).", "r²SCAN single point (10 atoms, 432 k-points): 8 s on 4 vCPUs (AMD EPYC).", "Together these used 60 vCPU-seconds."]}}